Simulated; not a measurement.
{"formula": "YFe2O4", "space_group": "R-3m", "property": "surface energy and work function", "of": {"face": "(1 0 -1 7)", "termination": "O, with half a plane of Fe at 0.85 Å and O at 1.93 Å beneath it as cut"}, "method": {"name": "r²SCAN on a slab", "program": "dft", "known_error": "In our r²SCAN tests on four faces of Fe and Ni, work functions were 0.25 to 1.0 eV too low, and Fe's mean surface energy matched measurement; other magnets' are untested."}, "notes": ["The slab was started in the crystal's magnetic order, and no other was tried at the face.", "The surface stress is rough: in our test on one face of a metal, it went from 0.8 to 1.9 N/m with the mesh and the thickness.", "The moments are sizes, for each element's outermost atoms, however deep those lie. Each is within a sphere whose radius is about 0.4 of its atom's shortest bond, so a change in that bond at the face changes the value by that alone.", "The cut isn't flat, but goes round some atoms.", "The cut breaks 15.9 Fe–O (2.02 to 2.10 Å) and 5.3 Y–O (2.26 Å) bonds per nm², for the two new faces together.", "The slab's atoms weren't shaken in DFT, so any distortion that orders the orbitals at the face may have been missed. In our tests with a U on six faces whose ions have a choice of orbitals, shaking lowered two surface energies, by 12 and 23%.", "The slab is bare and stoichiometric. A learned potential (PET-OMat) chose its cut and starting positions, from which r²SCAN relaxed it, with its middle held. A reconstruction may have been missed, and no other thickness was tried.", "The remaining notes are on the crystal's structure and ground state.", "Without a U, r²SCAN can turn an insulating oxide or halide with moments into a metal.", "r²SCAN can give a metal moments that are too large, or that the real one lacks, and can choose the wrong order.", "r²SCAN puts the magnetic metals Cr, Fe and Co too low in energy beside many of their compounds, so this crystal's energy above the hull may be too high."], "caution": "Some of these results are doubtful; see the notes after them.", "values": {"surface_energy_J_per_m2": 0.95, "work_function_eV": 4.09, "tensile_surface_stress_averaged_over_directions_N_per_m": 1.6, "outer_atoms_move_out_from_slab_middle_A": {"O": -0.54}, "moment_within_spheres_of_topmost_atoms_μB": {"Fe": 3.53}, "their_moment_within_spheres_in_the_crystal_μB": {"Fe": 3.55}}, "structure": {"cell": {"a": 3.483, "c": 24.701}, "sites": [["Y", "3a", 0, 0, 0], ["Fe", "6c", 0, 0, 0.2119], ["O", "6c", 0, 0, 0.1272], ["O", "6c", 0, 0, 0.2909]], "relaxed_in": "r²SCAN", "starting_structure": "a calculated one from the Materials Project", "slab": {"atoms": 70, "thickness_A": 11.4, "surface_cell": {"a": 7.0, "b": 10.93, "gamma": 98.8}}}, "ground_state": {"method": "r²SCAN", "program": "dft", "energy_above_hull_meV_per_atom": 65, "magnetic_order": "antiferromagnetic", "kind_of_order_is_decided_in_this_method": false}, "notes_on_the_results": {"notes": ["Relaxed in a learned potential, the crystal itself gains a little by distorting, which may have lowered this surface energy by up to 0.08 J/m².", "In r²SCAN+U (U = 2.5 eV on Fe) the crystal is a metal. Here it's relaxed and cut without the U, which our slabs keep only for closed shells, or for magnets with a clear gap. The slab's d or f electrons may still have settled in other orbitals than the crystal's, which isn't checked directly.", "The remaining notes are on the crystal's structure and ground state.", "The magnetic order is undecided, since the states that were compared may fill their orbitals differently.", "In its magnetic order, a distortion strains the crystal by up to 0.9% and shifts atoms by up to 0.07 Å, which is averaged out in the structure that is given."]}, "run_times": {"this_property": ["The learned potential PET-OMat, first guess at the structure, which DFT may not use (14 atoms): 12 s on 4 vCPUs (AMD EPYC).", "The learned potential PET-OMat, screening and relaxations of candidate slabs, 5 runs: from 43 s (at most 96 atoms, 1 face) to 4.5 min (at most 96 atoms, 12 faces) on 16 vCPUs, summing to 8.9 min.", "r²SCAN relaxation in a fixed cell, 3 runs (spin-polarised, cell with vacuum): from 1.7 min (42 atoms, 33 k-points, 6 steps) to 6.8 min (70 atoms, 24 k-points, 7 steps) on 16 vCPUs (AMD EPYC), summing to 13 min.", "r²SCAN single point, 6 runs (spin-polarised): from 49 s (14 atoms, 1,360 k-points) to 4.4 min (70 atoms, 40 k-points, cell with vacuum) on 16 vCPUs (AMD EPYC), summing to 14 min.", "Together these used 9.7 vCPU-hours.", "These runs were for 3 cuts of its faces together."]}}